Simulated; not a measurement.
{"formula": "CsNi2F6", "space_group": "Fd-3m", "property": "plasma frequency and Fermi velocity", "method": {"name": "r²SCAN+U (U = 2.4 eV on Ni)", "program": "The DFT code and BoltzTraP2 26.3.1", "known_error": "In our tests on 28 metals, its plasma frequencies missed the measured ones by 13% in the median and were mostly too high, most of all in the magnets Fe and FeSn, at 1.7 and 2.6 times the measured."}, "notes": ["BoltzTraP2 interpolated the bands from 125 irreducible k-points. The sums over the Fermi surface are at 300 K, without spin–orbit coupling. The plasma frequency is Drude's, unscreened. All electrons are taken to have one mean free path λ, which isn't calculated. Correlations that make electrons heavier are left out.", "These figures depend on the U, and this method can leave a real Mott insulator metallic.", "These are the figures of the magnetic order that is given, and can change much with that order.", "The remaining notes are on the crystal's structure and ground state.", "r²SCAN+U can choose the wrong magnetic order, or give one to a crystal that really has none."], "caution": "The crystal's structure or ground state is in some doubt; see the notes after the results.", "structure": {"origin_choice": 2, "cell": {"a": 10.156}, "sites": [["Cs", "8a", 0.125, 0.125, 0.125], ["Ni", "16d", 0.5, 0.5, 0.5], ["F", "48f", 0.4319, 0.125, 0.125]], "relaxed_in": "r²SCAN+U (U = 2.4 eV on Ni)", "starting_structure": "a calculated one from the Materials Project"}, "values": {"plasma_frequency_eV": 1.66, "rms_fermi_velocity_1e5_m_per_s": 3.03, "resistivity_times_mean_free_path_1e-16_ohm_m2": 59.8, "spin_polarisation_of_current_percent": 100}, "ground_state": {"method": "r²SCAN+U", "program": "dft", "energy_above_hull_meV_per_atom": 0, "magnetic_order": "ferromagnetic"}, "notes_on_the_results": {"notes": ["The mean plasma frequency is 1.66 eV for the majority spin and 0.00 eV for the minority spin, which add in squares. In these sums the two spins have 0.17 and 0.00 states per eV and atom. With one relaxation time, the current's spin polarisation is 100%, in favour of the majority spin.", "The remaining notes are on the crystal's structure and ground state.", "The crystal's relaxation began in space group Imma with 18 atoms in the primitive cell, and ended within 0.03 Å of the higher symmetry of space group Fd-3m.", "The crystal comes out as a metal with its U, which suits insulators: a U favours moments, and an order of charges or orbitals that would open a gap can be missed."]}, "run_times": {"this_property": ["r²SCAN+U single point with band energies, 3 runs (18 atoms, 7×7×7 k-mesh, spin-polarised): from 27 s (bands at 58 k-points) to 69 s (bands at 320 k-points) on 16 vCPUs (AMD EPYC), summing to 2.1 min.", "BoltzTraP2, band interpolation and Boltzmann transport, 2 runs (18 atoms, 5 bands): 3 s (58 irreducible k-points) and 3 s (125 irreducible k-points) on 4 vCPUs (AMD EPYC).", "Together these used 34 vCPU-minutes."]}}